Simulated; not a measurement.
{"material": "amorphous SiO₂/largely crystalline HfO₂ with an oxide layer of 75% Pm and 25% W", "family": "dipole layers between amorphous silica and largely crystalline hafnia", "design": {"dopant": "W", "codopant": "Pm", "share": 75}, "added_cations_1e14_per_cm2": {"Pm": 5.44, "W": 1.81}, "method": "Learned potentials made this structure. NEP89 quenched the two films, and PET-MAD relaxed them, and then, with every mass set to 25 u, melted the middle of the stack at 5000 K, held it at 3200 K for 4.5 ps, cooled it to 1400 K in 9 ps and then to 100 K, and relaxed it. r²SCAN in our DFT code at 500 eV (PAW, Γ point, dipole correction) then relaxed it for up to 12 steps, towards 0.12 eV/Å. Atoms tagged 0 stayed where the potentials put them, and those tagged 2 moved as one body. The undoped stacks' and crystalline oxides' values were calculated beforehand in our DFT code, with the same PAW files. A threshold shift is the vacuum step of a blank, which is the same stack with a layer of HfO₂, less this stack's. The learned potential is poor for open 4f shells, so it melted La in place of Pm, and only the DFT relaxation tells the two apart. There Pm is trivalent, with its 4f electrons held in the core, so their levels are left out of the gap.", "check_against_measurements": "This method missed its check: for six elements, differences between mean shifts were 0.32 V off, where 0.25 was allowed and predicting no change gives 0.44. That supports a large change's direction, and not its size. The other quantities are unchecked. No measured shift was compared for Pm. No measured shift was compared for W.", "limits": "There is no silicon channel, gate metal or fixed charge, and the layer was put at the interface by hand. The potentials have no explicit long-range electrostatics. PET-MAD's energies favour large dipoles more than r²SCAN's do, so it probably exaggerates differences between layers. The slab's free faces can set its gap. The melt's height is fixed by an assumed volume for each oxide, which the added thickness mostly repeats.", "note": "This is one small glass. Its step scatters from glass to glass by 0.6 to 1.2 V, depending on the layer, so only the mean of many is a prediction. A state's shares are as our DFT code divides it among the atoms, and another division would give other shares.", "caution": "Some of these results are doubtful; see the notes after them.", "zero_of_the_shifts": "The blank only adds HfO₂ to HfO₂, which should shift nothing, yet its vacuum step lies 0.26 ± 0.05 V from that of the stack with no layer, for an unknown cause. So the zero of these shifts is unsure by about that much, and those from the blank were mostly more negative than the measured ones.", "threshold_shift_of_all_cells_V": {"mean": -0.418, "standard_error": 0.075, "cells": 128, "mean_from_the_stack_with_no_layer": -0.153}, "r2SCAN": {"vacuum_step_hafnia_less_silica_eV": -1.349, "slab_gap_eV": 4.253, "highest_filled_state_shares": {"Si": 0.01, "O": 0.94, "Hf": 0.03, "Pm": 0.02, "W": 0.0}, "lowest_empty_state_shares": {"Si": 0.0, "O": 0.39, "Hf": 0.61, "Pm": 0.0, "W": 0.0}, "threshold_shift_V": 0.101, "largest_force_left_eV_per_angstrom": 0.081, "dopants": {"Pm": {"effective_coordination_number": 5.52, "oxygen_bond_angstrom": 2.347, "share_of_its_oxygens_on_Si": 0.33, "share_of_its_oxygens_on_Hf": 0.52}, "W": {"effective_coordination_number": 3.99, "oxygen_bond_angstrom": 1.773, "share_of_its_oxygens_on_Si": 0.0, "share_of_its_oxygens_on_Hf": 0.12}}, "Si_O_Si_bridges": 44, "oxygens_on_one_Si": 8, "O_O_bonds": 0}, "structure_from_the_learned_potentials": {"cell_angstrom": [10.5, 10.5, 30.0], "elements": "Si O O O O O O Si O Si O O Si O Si Si O O O O O O O Si O Si Si Si O Si O O Si O Si O O O Si Si O O O O O O Si Si O O O O O O Si Si O O O O O Si Si O O O O Si O Si O Si Hf O O Hf O O Hf Hf Hf O O Hf O O Hf O O O O O O Hf Hf O O Hf O O O O O O O O Hf O O Hf O O Hf Hf O O Hf O O O O O O Hf O Hf O O O Hf O O O Hf Hf Hf Hf O O O O O Hf Hf O O Pm O W Pm Pm W O O Pm O O O Pm O O O O O O O Pm", "tags": "11101010101011101001100101010110001111101001011000011100110100110100000121111222111222112121221211121112111222122122121122212111121221212121222211111111111111111111111", "positions_angstrom": [[7.338, 4.285, 12.102], [2.945, 9.855, 11.137], [8.87, 1.431, 13.868], [4.388, 4.452, 6.226], [2.182, 7.294, 11.726], [7.135, 4.186, 6.159], [2.387, 2.015, 11.893], [8.097, 5.47, 6.534], [6.53, 2.872, 12.206], [2.338, 1.19, 5.97], [6.466, 1.527, 9.913], [5.652, 2.505, 7.603], [5.661, 7.692, 9.793], [6.883, 6.647, 9.999], [9.56, 2.74, 13.37], [0.326, 8.301, 8.595], [10.226, 6.563, 11.834], [5.387, 7.601, 8.203], [7.51, 8.94, 7.137], [6.537, 8.804, 13.52], [4.35, 2.671, 14.149], [2.685, 3.723, 7.938], [7.8, 0.941, 7.727], [1.235, 3.008, 11.304], [9.202, 10.196, 5.581], [6.28, 1.461, 11.503], [0.176, 9.542, 5.913], [1.236, 6.081, 12.266], [9.549, 5.746, 5.833], [3.343, 0.933, 11.12], [1.491, 6.072, 13.85], [5.148, 8.707, 5.942], [6.307, 1.23, 8.375], [0.181, 9.492, 7.527], [2.764, 8.32, 10.598], [8.336, 8.261, 11.952], [9.753, 8.288, 9.792], [4.153, 7.545, 10.332], [7.316, 5.264, 9.27], [5.132, 10.328, 6.198], [3.754, 8.212, 14.782], [1.743, 5.409, 5.998], [5.978, 4.854, 8.44], [1.576, 4.563, 11.709], [0.517, 6.892, 7.805], [3.398, 1.595, 9.618], [9.429, 3.95, 15.813], [0.481, 6.482, 6.231], [0.49, 7.967, 5.445], [2.345, 2.781, 5.512], [3.814, 0.568, 5.652], [6.184, 8.992, 10.632], [1.79, 8.444, 9.327], [10.408, 2.516, 12.029], [2.765, 4.144, 6.368], [6.256, 7.944, 6.873], [7.767, 4.337, 10.51], [10.164, 3.83, 17.268], [8.501, 5.274, 8.11], [4.779, 0.993, 11.829], [6.557, 0.323, 5.535], [7.849, 10.387, 6.466], [6.993, 9.191, 12.035], [0.278, 9.138, 12.246], [1.267, 0.123, 5.34], [1.09, 2.77, 9.711], [5.297, 0.058, 7.824], [2.272, 2.344, 8.683], [1.971, 1.234, 7.554], [5.749, 4.013, 7.049], [7.004, 6.656, 6.254], [9.863, 8.146, 11.424], [9.877, 2.242, 24.224], [4.386, 5.48, 15.07], [6.628, 4.003, 20.875], [0.27, 5.712, 20.564], [7.044, 0.432, 20.981], [3.479, 3.991, 24.651], [2.037, 7.49, 23.129], [4.627, 5.74, 24.217], [2.767, 4.042, 18.92], [6.994, 9.139, 19.018], [0.804, 7.573, 16.484], [9.875, 5.742, 24.233], [5.877, 5.74, 22.632], [5.919, 0.489, 24.598], [0.506, 2.27, 20.552], [1.827, 4.052, 20.923], [8.727, 7.493, 24.66], [5.353, 0.341, 15.758], [8.73, 0.498, 24.659], [1.659, 0.448, 20.977], [8.728, 3.99, 24.654], [4.626, 9.237, 24.223], [0.474, 9.233, 20.506], [0.626, 9.235, 22.648], [6.7, 5.596, 12.722], [0.5, 5.806, 17.208], [9.564, 5.584, 15.612], [0.67, 3.993, 24.597], [7.026, 7.487, 21.043], [6.368, 7.376, 15.924], [9.765, 3.927, 20.329], [3.154, 9.238, 22.835], [9.701, 7.447, 20.858], [9.545, 6.099, 18.651], [3.123, 7.495, 19.362], [8.406, 2.243, 22.835], [0.67, 0.492, 24.597], [7.292, 7.492, 23.126], [8.8, 0.325, 17.151], [3.479, 7.49, 24.65], [9.878, 9.241, 24.234], [5.714, 5.856, 20.55], [8.405, 9.244, 22.848], [3.151, 5.74, 22.834], [8.165, 0.289, 19.038], [0.633, 2.241, 22.642], [7.014, 1.941, 18.883], [4.501, 0.529, 20.542], [0.625, 5.745, 22.646], [3.158, 2.239, 22.841], [5.92, 3.997, 24.598], [5.744, 2.106, 20.476], [3.479, 0.488, 24.654], [5.545, 9.309, 20.506], [1.578, 2.362, 18.909], [9.303, 8.884, 15.225], [4.314, 2.813, 19.194], [7.293, 0.493, 23.131], [4.505, 7.564, 20.867], [8.404, 5.743, 22.844], [5.919, 7.486, 24.593], [8.24, 7.505, 19.425], [7.29, 3.993, 23.126], [10.321, 9.322, 16.919], [4.626, 2.24, 24.23], [1.764, 7.539, 21.007], [5.88, 2.246, 22.647], [9.751, 0.723, 20.175], [0.669, 7.492, 24.607], [5.88, 9.236, 22.64], [2.041, 3.99, 23.125], [2.042, 0.489, 23.127], [2.916, 0.229, 13.978], [4.049, 5.511, 19.532], [7.638, 0.091, 15.053], [7.261, 0.306, 12.082], [4.603, 7.07, 15.811], [1.476, 8.843, 14.229], [8.052, 4.007, 18.448], [3.96, 1.195, 15.034], [3.74, 7.044, 17.365], [1.559, 5.909, 19.02], [3.013, 0.494, 18.522], [4.285, 9.089, 18.897], [1.648, 9.028, 18.911], [2.222, 4.628, 16.974], [2.508, 4.116, 14.774], [1.333, 10.236, 16.253], [6.889, 6.03, 18.921], [3.037, 1.914, 16.378], [7.941, 3.459, 16.05], [8.664, 4.061, 13.044], [10.46, 3.301, 14.657], [9.553, 9.025, 18.881], [7.962, 6.851, 14.164]]}, "structure_after_r2SCAN": {"cell_angstrom": [10.5, 10.5, 30.0], "elements": "Si O O O O O O Si O Si O O Si O Si Si O O O O O O O Si O Si Si Si O Si O O Si O Si O O O Si Si O O O O O O Si Si O O O O O O Si Si O O O O O Si Si O O O O Si O Si O Si Hf O O Hf O O Hf Hf Hf O O Hf O O Hf O O O O O O Hf Hf O O Hf O O O O O O O O Hf O O Hf O O Hf Hf O O Hf O O O O O O Hf O Hf O O O Hf O O O Hf Hf Hf Hf O O O O O Hf Hf O O Pm O W Pm Pm W O O Pm O O O Pm O O O O O O O Pm", "tags": "11101010101011101001100101010110001111101001011000011100110100110100000121111222111222112121221211121112111222122122121122212111121221212121222211111111111111111111111", "positions_angstrom": [[7.19, 4.279, 12.077], [2.93, 9.778, 11.118], [8.656, 1.453, 13.868], [4.388, 4.452, 6.226], [2.138, 7.173, 11.661], [7.135, 4.186, 6.159], [2.255, 1.843, 11.864], [8.097, 5.47, 6.534], [6.385, 2.861, 12.196], [2.338, 1.19, 5.97], [6.431, 1.502, 9.919], [5.652, 2.505, 7.603], [5.645, 7.661, 9.782], [6.898, 6.653, 9.979], [9.376, 2.746, 13.402], [0.326, 8.301, 8.595], [10.15, 6.456, 11.612], [5.387, 7.601, 8.203], [7.51, 8.94, 7.137], [6.308, 8.798, 13.407], [3.569, 2.743, 14.187], [2.685, 3.723, 7.938], [7.8, 0.941, 7.727], [1.172, 2.932, 11.342], [9.202, 10.196, 5.581], [6.195, 1.441, 11.5], [0.176, 9.542, 5.913], [1.118, 6.04, 12.203], [9.549, 5.746, 5.833], [3.286, 0.858, 11.091], [1.199, 6.12, 13.81], [5.148, 8.707, 5.942], [6.307, 1.23, 8.375], [0.181, 9.492, 7.527], [2.746, 8.238, 10.598], [8.235, 8.206, 11.965], [9.726, 8.337, 9.778], [4.152, 7.481, 10.343], [7.315, 5.256, 9.268], [5.132, 10.328, 6.198], [3.399, 7.979, 14.713], [1.743, 5.409, 5.998], [5.978, 4.854, 8.44], [1.527, 4.476, 11.809], [0.517, 6.892, 7.805], [3.389, 1.578, 9.616], [8.911, 4.075, 15.768], [0.481, 6.482, 6.231], [0.49, 7.967, 5.445], [2.345, 2.781, 5.512], [3.814, 0.568, 5.652], [6.155, 9.008, 10.546], [1.79, 8.412, 9.316], [10.359, 2.514, 12.151], [2.765, 4.144, 6.368], [6.256, 7.944, 6.873], [7.686, 4.3, 10.503], [9.48, 4.048, 17.299], [8.501, 5.274, 8.11], [4.704, 0.953, 11.842], [6.557, 0.323, 5.535], [7.849, 10.387, 6.466], [6.909, 9.168, 11.969], [0.177, 8.962, 12.322], [1.267, 0.123, 5.34], [1.075, 2.761, 9.726], [5.297, 0.058, 7.824], [2.272, 2.344, 8.683], [1.971, 1.234, 7.554], [5.749, 4.013, 7.049], [7.004, 6.656, 6.254], [9.764, 8.056, 11.399], [9.036, 2.483, 24.126], [3.906, 5.292, 15.386], [5.865, 4.236, 20.82], [-0.527, 5.951, 20.457], [6.289, 0.654, 20.863], [2.638, 4.232, 24.553], [1.196, 7.731, 23.031], [3.787, 5.98, 24.119], [2.004, 4.241, 18.907], [6.223, 9.373, 18.872], [0.376, 7.733, 16.408], [9.034, 5.982, 24.135], [5.036, 5.981, 22.534], [5.078, 0.73, 24.5], [-0.353, 2.524, 20.454], [0.982, 4.285, 20.855], [7.887, 7.734, 24.561], [5.236, 0.681, 15.543], [7.89, 0.739, 24.561], [0.863, 0.686, 20.879], [7.888, 4.231, 24.556], [3.785, 9.478, 24.125], [-0.34, 9.471, 20.389], [-0.214, 9.476, 22.549], [6.491, 5.572, 12.657], [-0.139, 6.005, 17.13], [9.135, 5.688, 15.442], [-0.171, 4.234, 24.499], [6.239, 7.735, 20.922], [5.963, 7.214, 15.906], [8.935, 4.181, 20.178], [2.314, 9.479, 22.737], [8.888, 7.66, 20.756], [8.816, 6.369, 18.485], [2.374, 7.731, 19.281], [7.565, 2.484, 22.737], [-0.17, 0.732, 24.499], [6.451, 7.733, 23.028], [8.18, 0.457, 16.977], [2.638, 7.73, 24.552], [9.037, 9.482, 24.136], [4.956, 6.073, 20.455], [7.564, 9.485, 22.75], [2.31, 5.981, 22.736], [7.434, 0.505, 18.806], [-0.207, 2.481, 22.544], [6.384, 2.248, 18.789], [3.784, 0.777, 20.529], [-0.216, 5.985, 22.547], [2.317, 2.48, 22.742], [5.079, 4.237, 24.5], [5.071, 2.349, 20.374], [2.639, 0.729, 24.556], [4.805, 9.538, 20.4], [0.782, 2.594, 18.861], [8.616, 8.76, 15.324], [3.537, 3.0, 19.193], [6.452, 0.734, 23.033], [3.739, 7.796, 20.764], [7.563, 5.984, 22.746], [5.078, 7.727, 24.495], [7.461, 7.729, 19.29], [6.449, 4.234, 23.027], [9.753, 9.445, 16.839], [3.785, 2.481, 24.132], [0.962, 7.805, 20.891], [5.039, 2.487, 22.549], [8.965, 0.943, 20.035], [-0.172, 7.733, 24.509], [5.039, 9.477, 22.542], [1.2, 4.23, 23.027], [1.202, 0.73, 23.028], [2.758, 0.026, 14.137], [3.254, 5.704, 19.556], [7.31, 0.072, 14.817], [7.185, 0.282, 12.079], [4.184, 6.957, 15.899], [1.205, 8.802, 14.33], [7.361, 4.279, 18.279], [3.599, 1.226, 15.107], [3.305, 7.203, 17.43], [0.824, 6.129, 18.962], [2.268, 0.789, 18.806], [3.48, 9.363, 18.858], [0.835, 9.324, 18.762], [1.546, 4.772, 16.953], [1.959, 4.226, 14.816], [0.526, 10.379, 15.836], [6.152, 6.194, 18.829], [2.717, 1.624, 16.599], [7.376, 3.723, 15.944], [8.512, 4.062, 13.007], [10.095, 3.36, 14.79], [8.777, 9.241, 18.8], [7.51, 6.903, 14.185]]}, "notes_on_the_results": {"known_limit": "Where our DFT code holds a lanthanide's 4f shell in the core, it uses pslibrary's PAW files with an added f projector. That projector was set by agreement with VASP, so a repeat in VASP isn't wholly independent. "}, "run_times": ["melt and quench of 2 cells with the learned potential PET-MAD, 64 runs (167 atoms): 3,200 to 5,192 s each on 4 vCPUs (AMD EPYC, Intel Xeon).", "r²SCAN relaxation in our DFT code, 128 runs (167 atoms): 168 to 844 s each on 16 vCPUs (AMD EPYC, Intel Xeon).", "HSE06 single point in our DFT code, 4 runs (167 atoms): 476 to 1,114 s each on 16 vCPUs (AMD EPYC, Intel Xeon)."]}